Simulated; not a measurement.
{"formula": "Bi2SeS2", "space_group": "Immm", "property": "barrier to an ion's migration", "of": {"ion": "Bi", "charge": 3, "mechanism": "vacancy", "path": "the easiest that leads in all three directions"}, "method": {"name": "r²SCAN+rVV10 in a supercell, on paths from nudged elastic bands in the learned potential PET-MAD", "program": "The DFT code, with UPET 0.3.1 and ASE 3.30 for the paths", "known_error": ""}, "notes": ["The barrier is the least energy, above the lowest form of one isolated vacancy, at which the hops that were found join into one network in three directions. The energy to make the vacancy, its binding to other defects, and zero-point motion are left out.", "The supercell has 45 atoms and repeats every 12.2 Å, with the crystal's lattice held. The vacancy is made by removing Bi³⁺, against a uniform background charge, so no polaron goes with it. A real vacancy may take a lower charge than that.", "The potential's own figures and the size corrections come from structures that the learned potential PET-MAD relaxed and DFT didn't. The potential was trained on r²SCAN, and has no notion of charge.", "Each energy has its own size correction, for the strain between the defect and its periodic copies, which the potential finds in a cell of 270 atoms. By a sum over point charges, the charge's interaction with its copies makes the barrier too high by about 1.7 eV divided by the static permittivity, which wasn't calculated.", "The search follows a limited number of forms and hops, and can miss a lower path.", "Fixed settings of the search for hops, unless a run says otherwise: BFGS relaxes the defect's forms to 0.015 eV/Å or for 150 steps, whichever comes first. Each hop is first relaxed halfway along, in up to 5 of the roomiest ways past the atoms in between. Only hops that may bear on a barrier, and a few more, get a band, by one of those ways. Another way gets one only if its middle lies below that band's top, so a lower way can be missed. A band starts with 5 to 9 images between its ends, and has springs of 1 eV/Å² and the improved tangent. FIRE moves it to 0.3 eV/Å or for 25 steps, and then, with its top image climbing and looser limits for the others, to 0.04 eV/Å or for 80 steps. A band that passes a resting place is split there. A top image that hasn't settled is then moved on its own, by BFGS. A hop is given up if its ends relax to other places, if over 0.12 eV/Å is left on its top image, or if an atom jumps over 2.2 Å between images. In a larger cell BFGS relaxes each form and saddle to 0.01 eV/Å or for 110 steps, with a saddle kept from moving along its unstable mode, or along its band if none is found. It counts as lost there if its fastest atom's distance to one of its 4 nearest neighbours changes by over 0.3 Å. Any band still running 120 minutes into the search is stopped, and so is any relaxation at 180 minutes.", "Fixed settings of the denser bands in PET-MAD: up to 12 hops that still have no saddle, and may decide the easiest path or the barrier that was asked for, get such bands from two starts, and keep the lower. Those have 7 to 35 images between their ends, whatever number the run has set, and springs of 5 eV/Å². FIRE moves them whole for up to 250 steps, and only then do their top images climb, by BFGS. They are given up 220 minutes into the search, and in this potential the search's other two limits on time are 180 minutes longer than usual.", "Fixed settings of DFT's correction of a hop: it takes up to 10 quasi-Newton steps, which start from the potential's force constants and move no atom over 0.2 Å. They end once the next is predicted to change the energy by under 0.02 eV, or 0.06 after the last that is allowed, and that change is added. A saddle whose first forces reach 0.15 eV/Å (rms) is also tested by a step off it, if any step is left.", "The values leave out spin–orbit coupling.", "The remaining notes are on the crystal's structure and ground state.", "The ground state's two gaps alone don't show whether spin–orbit coupling has inverted the bands.", "Without spin–orbit coupling, the gap in r²SCAN+rVV10 of a compound of Pb, Bi or Po can be far wider than the real one, as it is in PbTe and Bi₂Te₃.", "With spin–orbit coupling a gap in r²SCAN+rVV10 is usually too narrow, unless the bands are inverted, so it needn't be nearer the real one than the gap without."], "caution": "Some of these results are doubtful; see the notes after them.", "values": {"barrier_in_all_three_directions_eV": 0.98, "hops_calculated_in_DFT": [{"between": "two Bi sites", "length_Å": 4.16, "saddle_above_the_lowest_form_eV": 0.98}], "neighbours_of_the_moving_ion": {"at_the_limiting_saddle": "3 S at 2.67 to 2.77 Å and 1 Se at 2.72 Å", "nearest_other_atom_there": "S at 3.38 Å", "nearest_S_when_it_is_on_its_lattice_site": "4 at 2.80 Å"}, "size_correction_in_the_barrier_eV": -0.03, "by_the_learned_potential_alone": {"barrier_in_all_three_directions_eV": 0.94, "energies_along_the_limiting_hop_without_size_correction_eV": [0.0, 0.1, 0.41, 0.96, 0.97, 0.93, 0.71, 0.18, 0.01], "limiting_hop_bows_by_Å": 0.7}}, "structure": {"cell": {"a": 4.083, "b": 5.559, "c": 12.976}, "sites": [["Bi", "4i", 0, 0, 0.1607], ["Se", "2b", 0, 0.5, 0.5], ["S", "4j", 0.5, 0, 0.3082]], "relaxed_in": "r²SCAN+rVV10", "starting_structure": "a calculated one from the Alexandria database"}, "ground_state": {"method": "r²SCAN+rVV10", "program": "dft", "energy_above_hull_meV_per_atom": 81, "magnetic_order": "none"}, "notes_on_the_results": {"notes": ["The path passes a resting place that DFT didn't calculate, and that the potential, on a structure that it alone relaxed, puts within 0.02 eV of the lowest form. If DFT had it lower than that form, the barrier would be higher by the difference. The path also needs 1 other kind of hop, with a lower saddle, which this calculation left to the potential.", "On the potential's vacancy and saddle, r²SCAN+rVV10 found forces of 0.16 eV/Å (rms). Relaxing them in r²SCAN+rVV10 moved atoms by up to 0.27 Å. That took 1 step for the vacancy and 2 steps for the saddle.", "Of 5 candidate hops, the potential has a finished band for 4. With no correction for the cell's size, it has the limiting hop's top at 0.97 eV. The lowest hops that this calculation left to the potential are one of 4.17 Å along c, with its top at 0.62 eV; one of 4.08 Å along a, at 0.91 eV; one of 5.56 Å along b, at 1.69 eV. Those with no finished band include one of 5.84 Å in the ac plane, whose roughly relaxed middle lies at 1.43 eV.", "The easiest path, which crosses the crystal along a, takes 0.75 eV, by a calculation that rests partly on structures which only the potential relaxed.", "To the potential this lattice is squeezed, with a mean pressure of 0.9 GPa, which can shift its own values.", "In the supercell the potential has 0.91 eV for the saddle that limits its own easiest path, and on the same structures, with no atom moved, a second potential, PET-OMat, has 0.91 eV.", "The remaining notes are on the crystal's structure and ground state.", "Another structure of this formula, one built by analogy with a form of Bi₂Te₂Se, in space group R-3m, lies 39 meV per atom below the crystal."]}, "run_times": {"this_property": ["The learned potential PET-MAD, relaxations and nudged elastic bands for a vacancy's hops, then single points of the smaller cell in PET-OMat (44 atoms, at least 4 paths, minima and saddles relaxed again with 269 atoms): 1.7 h on 16 vCPUs (AMD EPYC).", "The learned potential PET-MAD, finite-difference Hessian to precondition DFT's steps, 2 runs (44 atoms): 28 to 35 s each on 4 vCPUs (AMD EPYC).", "r²SCAN+rVV10 single point, 6 runs (44 atoms, 1 k-point, charged cell): 20 to 23 s each on 4 vCPUs (AMD EPYC), summing to 2.1 min.", "Together these used 27 vCPU-hours."]}}